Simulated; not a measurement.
{"series": "Ti–N pairs in conductors", "what_changes": "the host", "about": "These values are gathered from the members' own records, and the series may have further members that aren't given here. A pair of members is compared in the methods that have both. The methods disagree on it if two put it in opposite orders, each by more than any stated margin, and it's otherwise too close to tell if one is within that margin. Signs are counted likewise. A percentage is null where the mean size is within the margin. Agreement between methods doesn't show that they're right.", "quantities": [{"quantity": "the greatest binding energy among the forms calculated, positive where the two attract, in eV", "methods_and_checks": [{"for": ["Al, with Ti (in place of Al) and N (between the sites)"], "about": "Plane-wave PAW DFT in VASP 6.6.1, at 0 K and with no zero-point energy, in one periodic supercell of the ideal crystal. The learned potential PET-MAD proposed starts, and r²SCAN relaxed them. PBEsol and RPBE are single points on those structures, scaled to each one's own volume, and might themselves prefer others. r²SCAN is corrected to a denser k-mesh, on which the other two ran self-consistently. All three share r²SCAN's correction for elastic images. Against five measured pairs of substitutional metals in Cu and Ag, r²SCAN's mean error is 0.03 eV (29%), and it missed our mark on their differences, so close members may be out of order. It binds six measured pairs with interstitial guests in Nb and Ta 8 to 80% too weakly, which met our mark for two interstitials, and missed it for an interstitial with a substitutional guest. Compounds haven't been checked. In three tests in Al and Cu, a larger cell moved r²SCAN's values by 0.001 to 0.08 eV (2 to 60%)."}, {"for": ["Cu, with Ti (in place of Cu) and N (between the sites)", "CuAl₂, with Ti (in place of Al) and N (between the sites)", "Ir, with Ti (in place of Ir) and N (between the sites)", "Mo, with Ti (in place of Mo) and N (between the sites)", "Rh, with Ti (in place of Rh) and N (between the sites)", "Ru, with Ti (in place of Ru) and N (between the sites)", "RuAl, with Ti (in place of Al) and N (between the sites)"], "about": "Plane-wave PAW DFT in VASP 6.6.1, at 0 K and with no zero-point energy, in one periodic supercell of the ideal crystal. The learned potential PET-MAD proposed starts, and r²SCAN relaxed them. PBEsol and RPBE are single points on those structures, scaled to each one's own volume, and might themselves prefer others. All three share r²SCAN's corrections for a denser k-mesh and for elastic images. Against five measured pairs of substitutional metals in Cu and Ag, r²SCAN's mean error is 0.03 eV (29%), and it missed our mark on their differences, so close members may be out of order. It binds six measured pairs with interstitial guests in Nb and Ta 8 to 80% too weakly, which met our mark for two interstitials, and missed it for an interstitial with a substitutional guest. Compounds haven't been checked. In three tests in Al and Cu, a larger cell moved r²SCAN's values by 0.001 to 0.08 eV (2 to 60%)."}, {"for": ["fcc-Co, with Ti (in place of Co) and N (between the sites)"], "about": "Plane-wave PAW DFT in VASP 6.6.1, at 0 K and with no zero-point energy, in one periodic supercell of the ideal crystal. The learned potential PET-MAD proposed starts, and r²SCAN relaxed them. PBEsol and RPBE are single points on those structures, scaled to each one's own volume, and might themselves prefer others. All three share r²SCAN's corrections for a denser k-mesh and for elastic images. Against five measured pairs of substitutional metals in Cu and Ag, r²SCAN's mean error is 0.03 eV (29%), and it missed our mark on their differences, so close members may be out of order. It binds six measured pairs with interstitial guests in Nb and Ta 8 to 80% too weakly, which met our mark for two interstitials, and missed it for an interstitial with a substitutional guest. Compounds haven't been checked. In three tests in Al and Cu, a larger cell moved r²SCAN's values by 0.001 to 0.08 eV (2 to 60%). r²SCAN overstates cobalt's moment, which may shift these energies. In this host it often binds close pairs with C or N far more strongly than the other two methods, by enough to change the sign."}], "members": [{"member": "Al, with Ti (in place of Al) and N (between the sites)", "note": "r²SCAN's are 4.34 Å apart. Its own record lists doubts.", "r²SCAN": 0.133, "PBEsol": 0.131, "RPBE": 0.12}, {"member": "Cu, with Ti (in place of Cu) and N (between the sites)", "note": "r²SCAN's are 1.83 Å apart. Its own record lists doubts.", "r²SCAN": 1.474, "PBEsol": 1.411, "RPBE": 1.453}, {"member": "CuAl₂, with Ti (in place of Al) and N (between the sites)", "note": "r²SCAN's are 4.54 Å apart. Its own record lists doubts.", "r²SCAN": 0.075, "PBEsol": 0.099, "RPBE": 0.093}, {"member": "Ir, with Ti (in place of Ir) and N (between the sites)", "note": "r²SCAN's are 1.87 Å apart.", "r²SCAN": 0.346, "PBEsol": 0.34, "RPBE": 0.317}, {"member": "Mo, with Ti (in place of Mo) and N (between the sites)", "note": "r²SCAN's are 1.89 Å apart. Its own record lists doubts.", "r²SCAN": 0.61, "PBEsol": 0.556, "RPBE": 0.511}, {"member": "Rh, with Ti (in place of Rh) and N (between the sites)", "note": "r²SCAN's are 2.03 Å apart. Its own record lists doubts.", "r²SCAN": 0.376, "PBEsol": 0.406, "RPBE": 0.355}, {"member": "Ru, with Ti (in place of Ru) and N (between the sites)", "note": "r²SCAN's are 1.98 Å apart. Its own record lists doubts.", "r²SCAN": 0.937, "PBEsol": 0.924, "RPBE": 0.851}, {"member": "RuAl, with Ti (in place of Al) and N (between the sites)", "note": "r²SCAN's are 1.88 Å apart.", "r²SCAN": 0.36, "PBEsol": 0.447, "RPBE": 0.398}, {"member": "fcc-Co, with Ti (in place of Co) and N (between the sites)", "note": "r²SCAN's are 1.93 Å apart. Its own record lists doubts.", "r²SCAN": 0.823, "PBEsol": 0.113, "RPBE": 0.372}], "agreement": {"margin": 0.02, "all methods": {"on_each_member's_sign": {"agree": 9, "disagree": 0}, "on_each_pair's_order": {"agree": 28, "disagree": 4, "too_close_to_tell": 4}}, "PBEsol against r²SCAN": {"on_each_member's_sign": {"agree": 9, "disagree": 0}, "on_each_pair's_order": {"agree": 28, "disagree": 4, "too_close_to_tell": 4}, "mean_difference": -0.0786, "mean_absolute_difference_as_percent_of_the_mean_size": 19.3, "mean_absolute_difference_in_changes_between_members_as_percent_of_their_mean_size": 39.4}, "RPBE against r²SCAN": {"on_each_member's_sign": {"agree": 9, "disagree": 0}, "on_each_pair's_order": {"agree": 31, "disagree": 2, "too_close_to_tell": 3}, "mean_difference": -0.0738, "mean_absolute_difference_as_percent_of_the_mean_size": 15.1, "mean_absolute_difference_in_changes_between_members_as_percent_of_their_mean_size": 26.7}}}, {"quantity": "the binding energy of the closest form calculated (r²SCAN's lowest of any within 0.15 Å of the least distance), positive where the two attract, in eV", "methods_and_checks": [{"for": ["Al, with Ti (in place of Al) and N (between the sites)"], "about": "Plane-wave PAW DFT in VASP 6.6.1, at 0 K and with no zero-point energy, in one periodic supercell of the ideal crystal. The learned potential PET-MAD proposed starts, and r²SCAN relaxed them. PBEsol and RPBE are single points on those structures, scaled to each one's own volume, and might themselves prefer others. r²SCAN is corrected to a denser k-mesh, on which the other two ran self-consistently. All three share r²SCAN's correction for elastic images. Against five measured pairs of substitutional metals in Cu and Ag, r²SCAN's mean error is 0.03 eV (29%), and it missed our mark on their differences, so close members may be out of order. It binds six measured pairs with interstitial guests in Nb and Ta 8 to 80% too weakly, which met our mark for two interstitials, and missed it for an interstitial with a substitutional guest. Compounds haven't been checked. In three tests in Al and Cu, a larger cell moved r²SCAN's values by 0.001 to 0.08 eV (2 to 60%)."}, {"for": ["Cu, with Ti (in place of Cu) and N (between the sites)", "CuAl₂, with Ti (in place of Al) and N (between the sites)", "Ir, with Ti (in place of Ir) and N (between the sites)", "Mo, with Ti (in place of Mo) and N (between the sites)", "Rh, with Ti (in place of Rh) and N (between the sites)", "Ru, with Ti (in place of Ru) and N (between the sites)", "RuAl, with Ti (in place of Al) and N (between the sites)"], "about": "Plane-wave PAW DFT in VASP 6.6.1, at 0 K and with no zero-point energy, in one periodic supercell of the ideal crystal. The learned potential PET-MAD proposed starts, and r²SCAN relaxed them. PBEsol and RPBE are single points on those structures, scaled to each one's own volume, and might themselves prefer others. All three share r²SCAN's corrections for a denser k-mesh and for elastic images. Against five measured pairs of substitutional metals in Cu and Ag, r²SCAN's mean error is 0.03 eV (29%), and it missed our mark on their differences, so close members may be out of order. It binds six measured pairs with interstitial guests in Nb and Ta 8 to 80% too weakly, which met our mark for two interstitials, and missed it for an interstitial with a substitutional guest. Compounds haven't been checked. In three tests in Al and Cu, a larger cell moved r²SCAN's values by 0.001 to 0.08 eV (2 to 60%)."}, {"for": ["fcc-Co, with Ti (in place of Co) and N (between the sites)"], "about": "Plane-wave PAW DFT in VASP 6.6.1, at 0 K and with no zero-point energy, in one periodic supercell of the ideal crystal. The learned potential PET-MAD proposed starts, and r²SCAN relaxed them. PBEsol and RPBE are single points on those structures, scaled to each one's own volume, and might themselves prefer others. All three share r²SCAN's corrections for a denser k-mesh and for elastic images. Against five measured pairs of substitutional metals in Cu and Ag, r²SCAN's mean error is 0.03 eV (29%), and it missed our mark on their differences, so close members may be out of order. It binds six measured pairs with interstitial guests in Nb and Ta 8 to 80% too weakly, which met our mark for two interstitials, and missed it for an interstitial with a substitutional guest. Compounds haven't been checked. In three tests in Al and Cu, a larger cell moved r²SCAN's values by 0.001 to 0.08 eV (2 to 60%). r²SCAN overstates cobalt's moment, which may shift these energies. In this host it often binds close pairs with C or N far more strongly than the other two methods, by enough to change the sign."}], "members": [{"member": "Al, with Ti (in place of Al) and N (between the sites)", "note": "r²SCAN's are 1.92 Å apart. Its own record lists doubts.", "r²SCAN": -0.138, "PBEsol": -0.114, "RPBE": -0.123}, {"member": "Cu, with Ti (in place of Cu) and N (between the sites)", "note": "r²SCAN's are 1.83 Å apart. Its own record lists doubts.", "r²SCAN": 1.474, "PBEsol": 1.411, "RPBE": 1.453}, {"member": "CuAl₂, with Ti (in place of Al) and N (between the sites)", "note": "r²SCAN's are 1.92 Å apart. Its own record lists doubts.", "r²SCAN": -0.001, "PBEsol": 0.099, "RPBE": 0.093}, {"member": "Ir, with Ti (in place of Ir) and N (between the sites)", "note": "r²SCAN's are 1.87 Å apart.", "r²SCAN": 0.346, "PBEsol": 0.34, "RPBE": 0.317}, {"member": "Mo, with Ti (in place of Mo) and N (between the sites)", "note": "r²SCAN's are 1.89 Å apart. Its own record lists doubts.", "r²SCAN": 0.61, "PBEsol": 0.556, "RPBE": 0.511}, {"member": "Rh, with Ti (in place of Rh) and N (between the sites)", "note": "r²SCAN's are 2.03 Å apart. Its own record lists doubts.", "r²SCAN": 0.376, "PBEsol": 0.406, "RPBE": 0.355}, {"member": "Ru, with Ti (in place of Ru) and N (between the sites)", "note": "r²SCAN's are 1.98 Å apart. Its own record lists doubts.", "r²SCAN": 0.937, "PBEsol": 0.924, "RPBE": 0.851}, {"member": "RuAl, with Ti (in place of Al) and N (between the sites)", "note": "r²SCAN's are 1.88 Å apart.", "r²SCAN": 0.36, "PBEsol": 0.447, "RPBE": 0.398}, {"member": "fcc-Co, with Ti (in place of Co) and N (between the sites)", "note": "r²SCAN's are 1.93 Å apart. Its own record lists doubts.", "r²SCAN": 0.823, "PBEsol": 0.113, "RPBE": 0.372}], "agreement": {"margin": 0.02, "all methods": {"on_each_member's_sign": {"agree": 8, "disagree": 0, "too_close_to_tell": 1}, "on_each_pair's_order": {"agree": 29, "disagree": 4, "too_close_to_tell": 3}}, "PBEsol against r²SCAN": {"on_each_member's_sign": {"agree": 8, "disagree": 0, "too_close_to_tell": 1}, "on_each_pair's_order": {"agree": 29, "disagree": 4, "too_close_to_tell": 3}, "mean_difference": -0.0672, "mean_absolute_difference_as_percent_of_the_mean_size": 21.5, "mean_absolute_difference_in_changes_between_members_as_percent_of_their_mean_size": 37.2}, "RPBE against r²SCAN": {"on_each_member's_sign": {"agree": 8, "disagree": 0, "too_close_to_tell": 1}, "on_each_pair's_order": {"agree": 31, "disagree": 2, "too_close_to_tell": 3}, "mean_difference": -0.0622, "mean_absolute_difference_as_percent_of_the_mean_size": 16.9, "mean_absolute_difference_in_changes_between_members_as_percent_of_their_mean_size": 26.8}}}]}